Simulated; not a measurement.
{"step": "AlCl2F* → AlCl2* + F*", "face": "γ-TiAl(110)", "about": "Part of a network of reactions for the thermal atomic layer deposition of TiAl on itself. The slab was cut from the crystal at rev-vdW-DF2's lattice (a = 2.808, c = 4.064 Å), and is 8.4 Å thick, with its lowest 57% of atoms held and Al outermost. Its indices are those of the usual four-atom cell, whose a is √2 times that one. In rev-vdW-DF2 it had the lowest surface energy, by only 1 to 3%, of 8 endings of 5 low-index faces that aren't polar, each in its smallest cell, at chemical potentials midway between those of the film's equilibria with its two neighbouring solids. In rev-vdW-DF2's tests of this slab with Cl, CO and an adatom, a finer k-mesh than the energies' moved an energy of adsorption by up to 0.02 eV (1.3%), a wider cell (where the site was the same) by 0.02 eV (1.4%), and more held layers by 0.09 eV (6.0%), where the percentages are of those energies' mean size. The film is taken to be this form of the crystal, though it may grow in another, or be amorphous. The clean slab has no moment in rev-vdW-DF2, but r²SCAN+rVV10 has a magnetic state that is 5 meV an atom lower, which isn't used.", "method": "Plane-wave PAW DFT in our DFT code. rev-vdW-DF2 made the structures and vibrations, from starts that learned potentials proposed, and r²SCAN+rVV10, optB88-vdW and RPBE are single points on those structures. optB88-vdW is close kin to rev-vdW-DF2, so their agreement shows little, and RPBE has no dispersion, so it binds large fragments too weakly. A star marks what is adsorbed. Each fragment is alone in its cell on a clean face, where a film that grows is crowded and rough. Energies are electronic, with no zero-point energy unless they say so. The slab is Al48Ti36, with its lowest 48 atoms held, in a cell of 1.37 nm² by 25 Å, with a dipole correction. Its k-mesh is 2×2 shifted for structures and 3×3 for energies, which are extrapolated from a Gaussian smearing of 0.2 eV. Each energy had a search for lower electronic states. rev-vdW-DF2's also tested for a magnet, and the other methods have spin only where it found one. Wavenumbers are with the slab held still, so by the reduced mass the stretch of a bond to one of its atoms is too low, by up to about half where that atom is much the lighter. Reactants and products are each at their lowest found, and apart, from runs that aren't among those timed here. Free molecules and solids were relaxed in rev-vdW-DF2 too, in cells and meshes of their own, and each method has one cutoff for them and the slab. Atoms count as bonded within 1.22 times the sum of their covalent radii plus 0.1 Å, and hollows of different stacking aren't told apart.", "search": "The learned potential PET-MAD began 18 scans and 40 guesses with the bonds half made, and refined the lowest, which it also tried at 24 other places. Another learned potential climbed from 32 copies of the lowest tops. DFT tried 3 of the lowest paths, and a lower one may exist. Moves between sites and conformers are taken to be faster than the step. One calculator jumped between all these structures, which is the likely cause of any warning on its trajectory's energy.", "known_errors": ["Against 15 barriers of small molecules on Ru, Rh, Ir and NiAl, derived from measurements (three are those of functionals that match molecular beams, one of them RPBE), the mean absolute error was 0.41 eV (46% of the mean size) in rev-vdW-DF2, 0.50 (55%) in r²SCAN+rVV10, 0.35 (39%) in optB88-vdW and 0.16 (18%) in RPBE. On average rev-vdW-DF2 put the 7 from the gas 0.56 eV (77%) too low, the 5 splittings on the surface 0.29 eV (31%) too low and the 3 recombinations 0.28 eV (22%) too high. In rev-vdW-DF2, 29 differences between them of over 0.2 eV (0.87 on average) were 58% off, and 86% had the right sign. So rev-vdW-DF2 missed our pass mark (0.2 eV and 25%, with differences under 50% off and 85% right in sign). RPBE met it. Trends between faces are barely tested. No measured case had a halogen, a precursor or a large ligand, or was on Mo or a silicide.", "In all 26 whole reactions that were checked against tabulated enthalpies (of metal halides, carbonyls and RuO₄), all four methods put the way from the gaseous precursor to the film too far uphill, by a mean 1.6 to 1.9 eV a molecule (47% to 57% of the mean size). Their spread doesn't show this error, and how it's shared among the steps is unknown.", "A random 162 steps were searched again on PET-MAD alone, about three times as hard and from another seed. In rev-vdW-DF2 its top was over 0.1 eV lower (about 14% of a typical barrier) in 24, and that much higher in 11. Only 10 of the lower ones were converged saddles that lead to the products, and those were at most 0.5 eV lower.", "As a test of the program alone, VASP made r²SCAN+rVV10 single points on the same structures for 1099 steps of smaller fragments without spin. Its barriers differed from our DFT code's by a mean 0.004 eV (0.6% of their mean size), and by at most 0.03."], "outcome": "The top is a saddle that was converged on DFT's forces, with a negative curvature along its mode. DFT relaxations from its two sides gave the structures before and after it. Those could stop at 0.05 eV/Å, so either may be a shelf and no true minimum.", "top_above_the_reactants_eV": {"rev-vdW-DF2": 0.59, "r²SCAN+rVV10": 0.72, "optB88-vdW": 0.6, "RPBE": 0.55, "range": "0.17 eV, 28% of their mean size (0.13 eV without RPBE)"}, "top_above_the_free_molecule_eV": {"rev-vdW-DF2": -1.53, "r²SCAN+rVV10": -1.59, "optB88-vdW": -1.52, "RPBE": -0.85, "range": "0.74 eV, 54% of their mean size (0.07 eV without RPBE)", "signs": "agree"}, "reaction_energy_eV": {"rev-vdW-DF2": 0.39, "r²SCAN+rVV10": 0.49, "optB88-vdW": 0.41, "RPBE": 0.39, "range": "0.10 eV, 24% of their mean size (0.10 eV without RPBE)", "signs": "agree"}, "rates": {"about": "By transition-state theory, at kT/h over the highest in free energy of the top and the two sides, with no tunnelling, diffusion or count of equivalent paths. Where two fragments meet, a constant is per site, and is to be multiplied by both coverages. The adsorbate's atoms vibrate harmonically on a rigid slab, with imaginary modes and those under 50 cm⁻¹ raised to that, which understates the entropy of what is loosely bound.", "°C": [200, 300, 400], "forward": {"rev-vdW-DF2_zero_point_change_to_the_top_eV": -0.02, "rev-vdW-DF2_prefactor_over_the_top_at_300_°C_per_s": "1.5e+13", "log10_rate_constant_per_s": {"rev-vdW-DF2": [7.1, 8.1, 8.9], "r²SCAN+rVV10": [5.7, 7.0, 8.0], "optB88-vdW": [7.0, 8.1, 8.9], "RPBE": [7.5, 8.5, 9.3], "range": [1.8, 1.5, 1.3], "range_without_RPBE": [1.4, 1.1, 0.9]}}, "backward": {"rev-vdW-DF2_zero_point_change_to_the_top_eV": -0.01, "rev-vdW-DF2_prefactor_over_the_top_at_300_°C_per_s": "4.1e+12", "log10_rate_constant_per_s": {"rev-vdW-DF2": [10.5, 10.8, 11.1], "r²SCAN+rVV10": [10.2, 10.6, 10.9], "optB88-vdW": [10.6, 10.9, 11.2], "RPBE": [10.9, 11.2, 11.5], "range": [0.7, 0.6, 0.6], "range_without_RPBE": [0.4, 0.3, 0.3]}}, "from_the_gas": {"about": "Of an ideal gas that is trapped at every collision, and then either leaves or takes this step, on 15 sites a nm².", "collisions_per_site_and_s_at_10_Pa": [7500.0, 6800.0, 6300.0], "log10_chance_per_collision": {"rev-vdW-DF2": [0.0, 0.0, 0.0], "r²SCAN+rVV10": [0.0, 0.0, 0.0], "optB88-vdW": [0.0, 0.0, 0.0], "RPBE": [0.0, 0.0, 0.0], "range": [0.0, 0.0, 0.0], "range_without_RPBE": [0.0, 0.0, 0.0]}}}, "in_rev-vdW-DF2": {"apart": {"AlCl2F*": "Al to 4 Al and 1 Ti; Cl to 1 Al (×2); F to 1 Al", "AlCl2*": "Al to 4 Al and 1 Ti; Cl to 1 Al (×2)", "F*": "F to 2 Al"}, "along_the_path": {"before": {"eV_against_the_top_on_the_structures_mesh": -0.58, "parting_Al1–F4_Å": 1.85, "bonded": "Al to 4 Al and 1 Ti; Cl to 1 Al (×2); F to 1 Al"}, "top": {"eV_against_the_top_on_the_structures_mesh": 0.0, "parting_Al1–F4_Å": 3.13, "bonded": "Al to 4 Al and 1 Ti; Cl to 1 Al (×2); F to 1 Al"}, "after": {"eV_against_the_top_on_the_structures_mesh": -0.19, "parting_Al1–F4_Å": 3.58, "bonded": "Al to 4 Al and 1 Ti; Cl to 1 Al (×2); F to 2 Al"}}, "at_the_top": {"bonds_to_the_slab_Å": {"Al1–Ti(s)": [2.57], "Al1–Al(s)": [2.82, 2.83, 2.83, 2.88], "Cl2–Al(s)": [2.64], "Cl3–Al(s)": [2.67], "F4–Al(s)": [1.75]}, "own_bonds_Å": {"Al1–Cl2": 2.23, "Al1–Cl3": 2.23}, "bader_charge_e": -1.69, "bader_charges_e": {"Al1": 0.92, "Cl2": -0.84, "Cl3": -0.84, "F4": -0.93}, "work_function_eV": {"clean": 4.29, "with_it": 4.77}, "d_band_centre_of_the_bonded_atoms_when_clean_eV": 1.13, "largest_move_of_a_slab_atom_Å": 0.16, "wavenumbers_cm-1": "114i 41 62 63 98 121 125 177 190 398 417 478", "structure_Å": "Al1 0.00 0.00 1.30; Cl2 1.41 -1.12 2.62; Cl3 -1.40 1.11 2.63; F4 -2.06 -2.34 1.61; Ti(s) -0.06 -0.06 -1.27; Al(s) 2.09 -1.48 0.09; Al(s) -2.18 -1.45 0.10; Al(s) 2.09 1.35 -0.03; Al(s) -2.16 1.36 0.08"}}, "notes": ["No barrier was sought between the gas and its adsorbed state."], "run_times": ["a search for a fragment's poses with the learned potential PET-MAD (88 atoms): 381 s on 16 vCPUs (AMD EPYC).", "a search for a step's saddles with the learned potential PET-MAD (88 atoms): 1,161 s on 16 vCPUs (Intel Xeon).", "rev-vdW-DF2 search for a saddle and its ends in our DFT code, with the learned potential PET-MAD choosing the steps, 2 runs (88 atoms): 265 to 1,081 s each on 16 vCPUs (AMD EPYC, Intel Xeon).", "rev-vdW-DF2 relaxation of a slab in our DFT code (84 atoms): 24 s on 16 vCPUs (AMD EPYC).", "rev-vdW-DF2 single point on a slab in our DFT code, with a search for lower electronic states, 3 runs (84 to 88 atoms): 22 to 484 s each on 16 vCPUs (AMD EPYC, Intel Xeon).", "r²SCAN+rVV10 single point on a slab in our DFT code, with a search for lower electronic states, 2 runs (84 to 88 atoms): 85 to 220 s each on 16 vCPUs (AMD EPYC, Intel Xeon).", "optB88-vdW single point on a slab in our DFT code, with a search for lower electronic states, 2 runs (84 to 88 atoms): 35 to 72 s each on 16 vCPUs (AMD EPYC, Intel Xeon).", "RPBE single point on a slab in our DFT code, with a search for lower electronic states, 2 runs (84 to 88 atoms): 26 to 58 s each on 16 vCPUs (AMD EPYC, Intel Xeon).", "searches for saddles and their ends with a learned potential, and not DFT (88 atoms): 21 s on one shared H100.", "rev-vdW-DF2 force constants of an adsorbate by finite differences in our DFT code (88 atoms): 363 s on 16 vCPUs (AMD EPYC)."]}